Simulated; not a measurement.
{"material": "amorphous As₃₀Te₅₆Se₁₄", "nominal_atomic_percent": {"As": 30.0, "Se": 14.0, "Te": 56.0}, "how_its_cells_were_made": "A learned potential (a NEP) cooled 6 melts of about 100 atoms (starting temperature 1200 K) at 0.7 K/ps, under 0.3 GPa, and another, PET-MAD, annealed them. VASP, in r²SCAN+rVV10 without spin, then relaxed each glass's atoms and volume at 0 K. The melts were cooled under a load, which was chosen to bring six trial glasses near their measured densities. So fast a quench leaves more disorder than a real glass has, and the composition may really crystallise or unmix.", "cell": "Number 5 of 6. One cell's values scatter about the glass's.", "atoms_in_the_cell": {"As": 30, "Se": 14, "Te": 56}, "structure": {"method": "A learned potential's quench, last relaxed in r²SCAN+rVV10 by our DFT code.", "cubic_cell_side_angstrom": 14.908, "positions_angstrom": {"As": [[6.87, 4.9, 11.85], [11.54, 11.73, 4.64], [5.84, 11.12, 5.62], [13.5, 3.78, 5.53], [11.8, 0.74, 5.21], [7.35, 3.19, 10.02], [3.21, 9.67, 4.04], [6.83, 6.43, 14.54], [3.51, 4.41, 10.28], [6.99, 0.0, 3.05], [9.51, 9.63, 2.31], [5.84, 8.62, 13.92], [0.44, 9.42, 8.83], [3.81, 13.32, 3.15], [5.38, 0.04, 10.09], [0.48, 11.74, 5.92], [0.08, 5.76, 5.56], [9.89, 0.76, 1.14], [3.44, 0.6, 14.62], [1.6, 2.0, 2.52], [10.54, 0.71, 13.64], [11.48, 5.18, 4.99], [3.56, 7.55, 13.53], [2.98, 10.16, 1.54], [6.83, 6.61, 2.1], [12.03, 9.77, 2.43], [5.52, 5.44, 6.18], [10.74, 5.19, 7.41], [14.59, 8.03, 12.95], [5.86, 7.65, 4.93]], "Se": [[2.16, 8.14, 0.53], [6.47, 13.04, 11.12], [5.35, 9.07, 6.86], [12.38, 7.11, 12.85], [4.58, 0.68, 3.23], [7.68, 4.45, 6.22], [6.93, 1.29, 11.49], [3.63, 7.32, 3.98], [1.14, 11.66, 8.26], [0.97, 9.54, 4.98], [10.64, 2.99, 1.83], [1.22, 0.54, 0.65], [6.19, 12.69, 2.72], [7.5, 0.85, 0.77]], "Te": [[14.35, 3.46, 2.16], [6.49, 0.03, 7.58], [12.59, 6.81, 8.26], [3.94, 5.26, 14.89], [9.46, 6.9, 2.41], [12.9, 7.49, 5.18], [11.18, 13.72, 8.8], [9.05, 9.53, 8.55], [14.39, 10.11, 11.21], [9.96, 13.78, 5.36], [3.61, 12.86, 14.34], [13.22, 14.59, 3.28], [5.67, 9.66, 1.36], [9.7, 9.86, 4.98], [0.72, 0.37, 4.43], [3.73, 12.71, 5.76], [9.09, 6.76, 11.28], [10.76, 12.26, 11.23], [9.99, 2.52, 4.26], [2.21, 5.53, 8.23], [5.07, 3.26, 13.26], [9.62, 3.06, 12.9], [8.42, 12.39, 14.53], [0.23, 11.55, 1.75], [14.11, 0.82, 8.17], [13.05, 1.34, 14.08], [12.94, 7.33, 2.25], [8.56, 6.68, 7.33], [2.17, 3.27, 6.55], [5.14, 3.06, 8.65], [2.81, 8.63, 9.63], [12.71, 4.53, 13.57], [13.72, 0.9, 11.24], [0.93, 12.36, 14.08], [13.56, 3.65, 8.2], [1.14, 14.19, 11.2], [12.95, 11.15, 6.79], [12.63, 10.95, 0.16], [7.45, 9.02, 10.78], [6.93, 4.01, 2.47], [1.97, 1.19, 8.43], [9.72, 1.13, 8.97], [11.2, 3.01, 10.52], [5.18, 11.31, 9.79], [10.0, 10.28, 13.86], [3.17, 10.49, 11.71], [2.88, 1.34, 12.15], [9.24, 12.69, 2.28], [4.74, 4.01, 4.13], [11.48, 9.88, 10.04], [1.0, 5.53, 3.13], [0.57, 4.75, 14.0], [5.21, 6.42, 10.53], [7.34, 12.32, 7.52], [9.43, 6.91, 14.18], [0.99, 6.14, 11.64]]}}, "density": {"method": "The volume that VASP's r²SCAN+rVV10 gave after the learned potential's quench.", "known_error": "It was about 4% under the measured density in 32 chalcogenide glasses and films.", "g_per_cm3": 5.26}, "thermal_conductivity": {"method": "Calculated by the harmonic theory of Allen and Feldman, in r²SCAN+rVV10 without spin, by our plane-wave PAW DFT code. That relaxed the cell's atoms again at its volume, to 0.003 eV/Å, and found its force constants by perturbation theory, at 300 eV and Γ. They were interpolated to 4×4×4 wavevectors. The long-ranged forces of the Born charges are left out in this cell, where the filled and empty levels at that k-point, which may be a defect's, lie within 0.5 eV, and the levels there are smeared by 0.05 eV. A mode's diffusivity sums its couplings to the others by the heat flux, and we gave that sum's delta function a Gaussian's standard deviation of 0.29 meV, which is four spacings of the lower half of the modes. The modes have Bose–Einstein statistics, and the structure is frozen at every temperature. Anharmonicity, the long free paths of sound waves, any electrons' heat and a film's interfaces are left out.", "known_error": "It usually reads low, and it failed its check on changes. For about 35 chalcogenide glasses and films at room temperature, it gave a median of about 0.75 of the measured value, and 0.6 to 1.15 for eight in ten. Most bulk selenides read about 0.7, as did Ge₂Sb₂Te₅, the best-measured film, while one laboratory's films and two Te-rich glasses mostly read high. It followed the changes among bulk Ge–Ga–Se glasses, but among like tellurides it did worse than assuming none. Other temperatures are unchecked, and many such glasses soften or crystallise below 600 K.", "cautions": ["Some of these results are doubtful; see the notes after them."], "at_300_k_w_per_m_k": 0.14, "along_x_y_and_z_at_300_k_w_per_m_k": [0.148, 0.147, 0.124], "by_temperature_w_per_m_k": {"100 K": 0.132, "150 K": 0.137, "200 K": 0.139, "250 K": 0.139, "300 K": 0.14, "400 K": 0.14, "500 K": 0.141, "600 K": 0.141}, "notes_on_the_results": {"cautions": ["In this cell, some interpolated modes away from Γ are imaginary, and are left out."]}}, "run_times": ["r²SCAN+rVV10 relaxation, perturbation theory and Allen–Feldman sums in our DFT code (100 atoms): 3,619 s on 16 vCPUs (AMD EPYC)."]}